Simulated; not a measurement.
{"series": "on several surfaces: MeOH dissociates at a bond to H", "what_changes": "the surface", "about": "These values are gathered from the members' own records, and the series may have further members that aren't given here. A pair of members is compared in the methods that have both. The methods disagree on it if two put it in opposite orders, each by more than any stated margin, and it's otherwise too close to tell if one is within that margin. Signs are counted likewise. A percentage is null where the mean size is within the margin. Agreement between methods doesn't show that they're right.", "quantities": [{"quantity": "the barrier from the lowest earlier minimum on the surface to the saddle, in eV"}, {"quantity": "the largest rise on the whole way from the reactants to the products, any desorption included, in eV"}, {"quantity": "the saddle's energy from the gas, in eV"}, {"quantity": "the adsorption energy, in eV", "methods_and_checks": [{"for": ["Mo(110), with half a layer of O in threefold hollows (2×1)", "Ru(0001), with a quarter layer of O in hcp hollows (2×2)", "W(110), with half a layer of O in threefold hollows (2×1)", "bare TiN(100)", "bare cubic TaN(100), distorted"], "about": "Plane-wave PAW DFT on slabs in the DFT code, with no zero-point terms. A learned potential proposed the structures, r²SCAN+rVV10 converged them, and any other method is a single point on those. This sort of step missed our check against measurements. Against 10 barriers from the gas to the dissociation of H₂, CH₄ and NH₃ on elemental metals, derived from experiments, r²SCAN+rVV10 was off by 0.34 eV on average (55% of their mean size), and too low in 9. Of 24 differences over 0.3 eV between those cases, r²SCAN+rVV10 had the right sign in 24, and was off by 0.26 eV (35%) on average. Most of the references are for a rigid face, where ours relaxes. That of H₂ on Ru is on the way in from the gas, where ours is a later saddle. No precursor was checked. RPBE has no dispersion term, so can put a state that dispersion binds, as it does a large adsorbed molecule, far too high. The methods' agreement is therefore also counted without it."}, {"for": ["bare AlN(10-10)", "bare GaAs(110)", "bare GaN(10-10)", "bare Ge(100), with buckled dimers (p(2×2))", "bare InAs(110)", "bare InP(110)", "bare monoclinic WO₃(001)", "bare rutile TiO₂(110)", "bare wurtzite ZnO(10-10)"], "about": "Plane-wave PAW DFT on slabs in the DFT code, with no zero-point terms. A learned potential proposed the structures, r²SCAN+rVV10 converged them, and any other method is a single point on those. This sort of step missed our check against measurements. Against 2 measured activation energies of water's and methanol's sticking on Si(001), with zero-point terms added, r²SCAN+rVV10 was off by 0.45 eV on average (123% of their mean size), and too low in each. On the same structures the error was 0.27 eV (74%) in HSE06-D3(BJ), 0.33 eV (92%) in rev-vdW-DF2, 0.15 eV (40%) in RPBE. An apparent activation energy of sticking is only a rough measure of the saddle's energy from the gas. No precursor was checked. RPBE has no dispersion term, so can put a state that dispersion binds, as it does a large adsorbed molecule, far too high. The methods' agreement is therefore also counted without it."}, {"for": ["bare RuO₂(110)"], "about": "Plane-wave PAW DFT on slabs in the DFT code, with no zero-point terms. A learned potential proposed the structures, r²SCAN+rVV10 converged them, and any other method is a single point on those. This sort of step missed our check against measurements. Against 10 barriers from the gas to the dissociation of H₂, CH₄ and NH₃ on elemental metals, derived from experiments, r²SCAN+rVV10 was off by 0.34 eV on average (55% of their mean size), and too low in 9. Of 24 differences over 0.3 eV between those cases, r²SCAN+rVV10 had the right sign in 24, and was off by 0.26 eV (35%) on average. Most of the references are for a rigid face, where ours relaxes. That of H₂ on Ru is on the way in from the gas, where ours is a later saddle. No precursor was checked. The methods' agreement is therefore also counted without them."}], "members": [{"member": "Mo(110), with half a layer of O in threefold hollows (2×1)", "r²SCAN+rVV10": -1.02, "rev-vdW-DF2": -0.86, "RPBE": -0.07}, {"member": "Ru(0001), with a quarter layer of O in hcp hollows (2×2)", "r²SCAN+rVV10": -1.15, "rev-vdW-DF2": -0.97, "RPBE": -0.25}, {"member": "W(110), with half a layer of O in threefold hollows (2×1)", "r²SCAN+rVV10": -0.94, "rev-vdW-DF2": -0.81, "RPBE": -0.09}, {"member": "bare AlN(10-10)", "r²SCAN+rVV10": -1.63, "HSE06-D3(BJ)": -1.6, "rev-vdW-DF2": -1.47, "RPBE": -0.93, "ωB97M-V": -1.62}, {"member": "bare GaAs(110)", "r²SCAN+rVV10": -1.02, "HSE06-D3(BJ)": -0.99, "rev-vdW-DF2": -0.83, "RPBE": -0.31, "ωB97M-V": -1.03}, {"member": "bare GaN(10-10)", "r²SCAN+rVV10": -1.23, "HSE06-D3(BJ)": -1.18, "rev-vdW-DF2": -1.05, "RPBE": -0.51, "ωB97M-V": -1.23}, {"member": "bare Ge(100), with buckled dimers (p(2×2))", "r²SCAN+rVV10": -0.89, "HSE06-D3(BJ)": -0.81, "rev-vdW-DF2": -0.68, "RPBE": -0.13}, {"member": "bare InAs(110)", "r²SCAN+rVV10": -0.92, "HSE06-D3(BJ)": -0.88, "rev-vdW-DF2": -0.76, "RPBE": -0.31, "ωB97M-V": -0.92}, {"member": "bare InP(110)", "r²SCAN+rVV10": -1.02, "HSE06-D3(BJ)": -0.99, "rev-vdW-DF2": -0.87, "RPBE": -0.41, "ωB97M-V": -1.02}, {"member": "bare RuO₂(110)", "note": "Its own record lists a doubt.", "r²SCAN+rVV10": -1.69, "rev-vdW-DF2": -1.53, "RPBE": -0.68}, {"member": "bare TiN(100)", "note": "Its own record lists a doubt. The program warned of one of its states in rev-vdW-DF2 and RPBE.", "r²SCAN+rVV10": -0.84, "rev-vdW-DF2": -0.73, "RPBE": -0.13}, {"member": "bare cubic TaN(100), distorted", "note": "Its own record lists a doubt. The program warned of one of its states in rev-vdW-DF2 and RPBE.", "r²SCAN+rVV10": -1.27, "rev-vdW-DF2": -1.08, "RPBE": -0.4}, {"member": "bare monoclinic WO₃(001)", "note": "Its own record lists a doubt.", "r²SCAN+rVV10": -1.36, "HSE06-D3(BJ)": -1.1, "rev-vdW-DF2": -1.18, "RPBE": -0.32, "ωB97M-V": -1.32}, {"member": "bare rutile TiO₂(110)", "r²SCAN+rVV10": -1.38, "HSE06-D3(BJ)": -1.32, "rev-vdW-DF2": -1.21, "RPBE": -0.41, "ωB97M-V": -1.37}, {"member": "bare wurtzite ZnO(10-10)", "r²SCAN+rVV10": -1.43, "HSE06-D3(BJ)": -1.35, "rev-vdW-DF2": -1.28, "RPBE": -0.7}], "agreement": {"margin": 0.03, "rev-vdW-DF2 against r²SCAN+rVV10": {"on_each_member's_sign": {"agree": 15, "disagree": 0}, "on_each_pair's_order": {"agree": 95, "disagree": 1, "too_close_to_tell": 9}, "mean_difference": 0.165, "mean_absolute_difference_as_percent_of_the_mean_size": 13.9, "mean_absolute_difference_in_changes_between_members_as_percent_of_their_mean_size": 9.1}, "HSE06-D3(BJ) against r²SCAN+rVV10": {"on_each_member's_sign": {"agree": 9, "disagree": 0}, "on_each_pair's_order": {"agree": 31, "disagree": 1, "too_close_to_tell": 4}, "mean_difference": 0.0733, "mean_absolute_difference_as_percent_of_the_mean_size": 6.1, "mean_absolute_difference_in_changes_between_members_as_percent_of_their_mean_size": 21.4}, "ωB97M-V against r²SCAN+rVV10": {"on_each_member's_sign": {"agree": 7, "disagree": 0}, "on_each_pair's_order": {"agree": 19, "disagree": 0, "too_close_to_tell": 2}, "mean_difference": 0.00714, "mean_absolute_difference_as_percent_of_the_mean_size": 0.8, "mean_absolute_difference_in_changes_between_members_as_percent_of_their_mean_size": 5.6}, "RPBE against r²SCAN+rVV10": {"on_each_member's_sign": {"agree": 15, "disagree": 0}, "on_each_pair's_order": {"agree": 76, "disagree": 14, "too_close_to_tell": 15}, "mean_difference": 0.809, "mean_absolute_difference_as_percent_of_the_mean_size": 68.2, "mean_absolute_difference_in_changes_between_members_as_percent_of_their_mean_size": 53.0}}}, {"quantity": "the reaction energy, in eV", "methods_and_checks": [{"for": ["Mo(110), with half a layer of O in threefold hollows (2×1)", "Ru(0001), with a quarter layer of O in hcp hollows (2×2)", "W(110), with half a layer of O in threefold hollows (2×1)", "bare TiN(100)", "bare cubic TaN(100), distorted"], "about": "Plane-wave PAW DFT on slabs in the DFT code, with no zero-point terms. A learned potential proposed the structures, r²SCAN+rVV10 converged them, and any other method is a single point on those. This sort of step missed our check against measurements. Against 10 barriers from the gas to the dissociation of H₂, CH₄ and NH₃ on elemental metals, derived from experiments, r²SCAN+rVV10 was off by 0.34 eV on average (55% of their mean size), and too low in 9. Of 24 differences over 0.3 eV between those cases, r²SCAN+rVV10 had the right sign in 24, and was off by 0.26 eV (35%) on average. Most of the references are for a rigid face, where ours relaxes. That of H₂ on Ru is on the way in from the gas, where ours is a later saddle. No precursor was checked. RPBE has no dispersion term, so can put a state that dispersion binds, as it does a large adsorbed molecule, far too high. The methods' agreement is therefore also counted without it."}, {"for": ["bare AlN(10-10)", "bare GaAs(110)", "bare GaN(10-10)", "bare Ge(100), with buckled dimers (p(2×2))", "bare InAs(110)", "bare InP(110)", "bare monoclinic WO₃(001)", "bare rutile TiO₂(110)", "bare wurtzite ZnO(10-10)"], "about": "Plane-wave PAW DFT on slabs in the DFT code, with no zero-point terms. A learned potential proposed the structures, r²SCAN+rVV10 converged them, and any other method is a single point on those. This sort of step missed our check against measurements. Against 2 measured activation energies of water's and methanol's sticking on Si(001), with zero-point terms added, r²SCAN+rVV10 was off by 0.45 eV on average (123% of their mean size), and too low in each. On the same structures the error was 0.27 eV (74%) in HSE06-D3(BJ), 0.33 eV (92%) in rev-vdW-DF2, 0.15 eV (40%) in RPBE. An apparent activation energy of sticking is only a rough measure of the saddle's energy from the gas. No precursor was checked. RPBE has no dispersion term, so can put a state that dispersion binds, as it does a large adsorbed molecule, far too high. The methods' agreement is therefore also counted without it."}, {"for": ["bare RuO₂(110)"], "about": "Plane-wave PAW DFT on slabs in the DFT code, with no zero-point terms. A learned potential proposed the structures, r²SCAN+rVV10 converged them, and any other method is a single point on those. This sort of step missed our check against measurements. Against 10 barriers from the gas to the dissociation of H₂, CH₄ and NH₃ on elemental metals, derived from experiments, r²SCAN+rVV10 was off by 0.34 eV on average (55% of their mean size), and too low in 9. Of 24 differences over 0.3 eV between those cases, r²SCAN+rVV10 had the right sign in 24, and was off by 0.26 eV (35%) on average. Most of the references are for a rigid face, where ours relaxes. That of H₂ on Ru is on the way in from the gas, where ours is a later saddle. No precursor was checked. The methods' agreement is therefore also counted without them."}], "members": [{"member": "Mo(110), with half a layer of O in threefold hollows (2×1)", "r²SCAN+rVV10": -2.13, "rev-vdW-DF2": -1.92, "RPBE": -0.93}, {"member": "Ru(0001), with a quarter layer of O in hcp hollows (2×2)", "r²SCAN+rVV10": -1.11, "rev-vdW-DF2": -0.91, "RPBE": 0.05}, {"member": "W(110), with half a layer of O in threefold hollows (2×1)", "r²SCAN+rVV10": -2.22, "rev-vdW-DF2": -1.96, "RPBE": -1.01}, {"member": "bare AlN(10-10)", "r²SCAN+rVV10": -3.12, "HSE06-D3(BJ)": -3.11, "rev-vdW-DF2": -2.9, "RPBE": -2.39, "ωB97M-V": -3.11}, {"member": "bare GaAs(110)", "r²SCAN+rVV10": -0.56, "HSE06-D3(BJ)": -0.48, "rev-vdW-DF2": -0.39, "RPBE": 0.1, "ωB97M-V": -0.53}, {"member": "bare GaN(10-10)", "r²SCAN+rVV10": -2.45, "HSE06-D3(BJ)": -2.42, "rev-vdW-DF2": -2.19, "RPBE": -1.6, "ωB97M-V": -2.44}, {"member": "bare Ge(100), with buckled dimers (p(2×2))", "r²SCAN+rVV10": -1.46, "HSE06-D3(BJ)": -1.31, "rev-vdW-DF2": -1.09, "RPBE": -0.6}, {"member": "bare InAs(110)", "r²SCAN+rVV10": -0.17, "HSE06-D3(BJ)": -0.08, "rev-vdW-DF2": -0.05, "RPBE": 0.38, "ωB97M-V": -0.15}, {"member": "bare InP(110)", "r²SCAN+rVV10": -0.48, "HSE06-D3(BJ)": -0.41, "rev-vdW-DF2": -0.37, "RPBE": 0.06, "ωB97M-V": -0.46}, {"member": "bare RuO₂(110)", "note": "Its own record lists a doubt.", "r²SCAN+rVV10": -1.88, "rev-vdW-DF2": -1.67, "RPBE": -0.76}, {"member": "bare TiN(100)", "note": "Its own record lists a doubt. The program warned of one of its states in rev-vdW-DF2 and RPBE.", "r²SCAN+rVV10": -1.29, "rev-vdW-DF2": -0.94, "RPBE": -0.41}, {"member": "bare cubic TaN(100), distorted", "note": "Its own record lists a doubt. The program warned of one of its states in rev-vdW-DF2 and RPBE.", "r²SCAN+rVV10": -2.63, "rev-vdW-DF2": -2.29, "RPBE": -1.67}, {"member": "bare monoclinic WO₃(001)", "note": "Its own record lists a doubt.", "r²SCAN+rVV10": -0.52, "HSE06-D3(BJ)": -0.19, "rev-vdW-DF2": -0.3, "RPBE": 0.79, "ωB97M-V": -0.46}, {"member": "bare rutile TiO₂(110)", "r²SCAN+rVV10": -1.55, "HSE06-D3(BJ)": -1.53, "rev-vdW-DF2": -1.35, "RPBE": -0.57, "ωB97M-V": -1.59}, {"member": "bare wurtzite ZnO(10-10)", "r²SCAN+rVV10": -1.31, "HSE06-D3(BJ)": -1.21, "rev-vdW-DF2": -1.16, "RPBE": -0.69}], "agreement": {"margin": 0.03, "rev-vdW-DF2 against r²SCAN+rVV10": {"on_each_member's_sign": {"agree": 15, "disagree": 0}, "on_each_pair's_order": {"agree": 100, "disagree": 2, "too_close_to_tell": 3}, "mean_difference": 0.226, "mean_absolute_difference_as_percent_of_the_mean_size": 14.8, "mean_absolute_difference_in_changes_between_members_as_percent_of_their_mean_size": 8.7}, "HSE06-D3(BJ) against r²SCAN+rVV10": {"on_each_member's_sign": {"agree": 9, "disagree": 0}, "on_each_pair's_order": {"agree": 35, "disagree": 1}, "mean_difference": 0.0978, "mean_absolute_difference_as_percent_of_the_mean_size": 7.6, "mean_absolute_difference_in_changes_between_members_as_percent_of_their_mean_size": 8.9}, "ωB97M-V against r²SCAN+rVV10": {"on_each_member's_sign": {"agree": 7, "disagree": 0}, "on_each_pair's_order": {"agree": 20, "disagree": 0, "too_close_to_tell": 1}, "mean_difference": 0.0157, "mean_absolute_difference_as_percent_of_the_mean_size": 2.1, "mean_absolute_difference_in_changes_between_members_as_percent_of_their_mean_size": 2.5}, "RPBE against r²SCAN+rVV10": {"on_each_member's_sign": {"agree": 10, "disagree": 5}, "on_each_pair's_order": {"agree": 97, "disagree": 5, "too_close_to_tell": 3}, "mean_difference": 0.909, "mean_absolute_difference_as_percent_of_the_mean_size": 59.6, "mean_absolute_difference_in_changes_between_members_as_percent_of_their_mean_size": 29.1}}}]}